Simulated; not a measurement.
{"property": "XPS core-level shifts at a defect", "host": "monoclinic ZrO₂", "formula": "ZrO2", "space_group": "P2_1/c", "defect": "Ba on a site of Zr", "symbol": "Ba_Zr(-2)", "charge": -2, "series": ["Core-level shifts of the host's atoms around a guest on a site of Zr in monoclinic ZrO₂"], "method": "Every value is calculated by DFT, and not measured, in the plane-wave PAW program VASP 6.6.1. The cell has 144 sites, on a lattice from r²SCAN in our DFT code, with one mean-value k-point, a cutoff of 410 eV and the PAW files Ba_sv, O and Zr_sv. The start is the lowest state of this charge in an earlier search of many sites, shapes and spins, in r²SCAN and HSE06. Its relaxation is in the meta-GGA r²SCAN, as a closed shell. That state's bonds, charges and core levels are used to choose at most three atoms, within 5.5 Å of the defect. On that structure, r²SCAN, the screened hybrid HSE06 and the GGA PBEsol give each one's binding energy as the difference of two total energies (ΔSCF), without and with a whole core hole. Its electron leaves the cell, the valence electrons relax, and the atoms and the other core electrons are held. The hole has no spin, and there is no spin–orbit coupling. Such an energy holds a constant of the PAW file, so only its shift is given, from a reference in the same supercell. Our own code aligns each cell with the perfect one by its far atoms' core levels, and takes out the potential of a charged defect's images, as Kumagai and Oba's point charges (Phys. Rev. B 89, 195205) in the crystal's calculated static permittivity. Bader charges are from critic2, with the smooth valence density summed in the whole density's basins, so they can differ from all-electron ones. The warm-ups start from neutral atoms' density, which in a charged cell draws a harmless warning from VASP's mixer (BRMIX).", "definitions": "A positive shift is to a higher binding energy. It's that between two peaks of one sample, with one Fermi level, in the limit of few defects. A defect that moves the Fermi level also moves all the peaks together, which isn't counted. A charged defect's own potential is counted, with no screening by free carriers or by a nearby defect of the other sign. The initial-state part is from the Kohn–Sham core level in the ground state, and the screening part is the rest, which is negative where the electrons screen the hole better than at the reference. The final state is the one that an SCF with a closed shell reached, and there are no satellites, widths or intensities. Few atoms lie beside a dilute defect, so a shift doesn't show that its peak could be seen. A small v is a vacancy.", "lab_check": "This method missed its lab check, whose mark was a mean miss of 25%. On 36 shifts of a host's atom with one or two known bonds changed, r²SCAN's mean miss was 0.63 eV, or 56% of the measured shifts' mean size (59% in HSE06 and 52% in PBEsol). Of the 34 that were measured at 0.3 eV or more, it gave 33 the right sign and 1 almost no shift, but it gave the smaller shift of Si–H in silicon the wrong sign. All are lines of O, C, Si, Ge or As, so no metal's line was checked, and none was measured at a lone defect in a bulk crystal. They are of the same bond at a surface, at an interface or in a film, where its strain, screening and charge differ. Our shift was too large in 13 of the 14 where our defect was charged (mostly O–H), and too small in 15 of the 22 where it was neutral. On 6 shifts between two forms of a guest, mostly in heavily doped or implanted samples, r²SCAN's mean miss was 2.55 eV (89%), with every sign right. Most of that miss is from two shifts in SiO₂ between forms of opposite charge, which it made about 2.5 times too large.", "known_error": "In our tests in r²SCAN, a cell about twice as large moved 35 shifts at 16 charged defects by a mean 0.02 eV (1.5% of their mean size) and at most 0.08, and 12 shifts at 6 neutral ones by a mean 0.04 eV (6%) and at most 0.15, at a deep defect in silicon. A cutoff of 600 eV with harder PAW files for the light elements moved 20 shifts by a mean 0.01 eV (0.7%). Like atoms' core levels in the perfect cells differ by up to 0.04 eV, and mostly by under 0.01, so a shift of under 0.1 eV means little. Searching 61 defects again, with three times the random moves, found a lower state at 7 of their 183 stable charges (4%).", "notes": ["In r²SCAN an atom of Ba_Zr(-2) moved 0.32 Å from the start, which was HSE06's shape, so the two functionals may differ on its structure.", "Ba's own line isn't given, as this defect is the reference for Ba's other forms in this crystal."], "lines": [{"line": "O 1s", "atom": "O3", "which": "the O whose bonds the defect changes most, or one of several such, which is on or near a site of its own, 2.4 Å from the nearest part of the defect", "neighbours_in_r²SCAN": "2 Zr at 1.94 to 2.07 Å and 1 Ba at 2.42 Å", "Bader_charge_in_r²SCAN_e": -1.27, "against": "the line of O on the same kind of site in the perfect crystal", "shift_eV": {"r²SCAN": -0.9, "HSE06": -0.94, "PBEsol": -0.86}, "shift_from_the_mean_line_of_all_its_sites_eV": {"r²SCAN": -1.12, "HSE06": -1.19, "PBEsol": -1.08}, "agreement_between_methods": "The three methods agree on the sign. They span 0.08 eV, or 9% of their mean size.", "parts_in_r²SCAN_eV": {"initial_state": -0.89, "screening": -0.01}, "alignment_and_images_included_in_r²SCAN_eV": -0.33, "reference_sites_in_r²SCAN": [{"share": 0.5, "neighbours": "4 Zr at 2.15 to 2.27 Å", "Bader_charge_e": -1.36, "shift_from_the_mean_eV": 0.22}, {"is_this_atom's": true, "share": 0.5, "neighbours": "3 Zr at 2.05 to 2.16 Å", "Bader_charge_e": -1.3, "shift_from_the_mean_eV": -0.22}]}, {"line": "Zr 3d", "atom": "Zr17", "which": "of the Zr at and around the defect, the one with the largest initial-state shift, which is on or near a site of its own, 4.0 Å from the nearest part of the defect", "neighbours_in_r²SCAN": "7 O at 1.94 to 2.28 Å", "Bader_charge_in_r²SCAN_e": 2.62, "against": "the line of Zr in the perfect crystal", "shift_eV": {"r²SCAN": -0.55, "HSE06": -0.57, "PBEsol": -0.53}, "agreement_between_methods": "The three methods agree on the sign. They span 0.04 eV, or 7% of their mean size.", "parts_in_r²SCAN_eV": {"initial_state": -0.54, "screening": -0.01}, "alignment_and_images_included_in_r²SCAN_eV": -0.32, "reference_sites_in_r²SCAN": [{"neighbours": "7 O at 2.05 to 2.27 Å", "Bader_charge_e": 2.66}]}], "structure_in_r²SCAN": {"shape": "One Ba lies on a 7-fold site of Zr, with 7 O at 2.38 to 2.61 Å.", "largest_force_eV_per_Å": 0.03, "nearest_and_most_shifted_atoms": {"columns": "atom, x, y and z (Å from the defect's middle), Bader charge (e), and initial-state shift (eV; O 1s and Zr 3d) from its own site in the perfect crystal, or for one of the defect's own atoms from its reference", "rows": ["Ba1 0.000 0.000 0.000 +1.56 –", "O2 -2.205 0.796 -0.381 -1.30 -0.77", "O3 -1.067 -2.075 0.645 -1.27 -0.89", "O4 0.996 1.538 1.588 -1.34 -0.69", "O5 1.421 1.578 -1.390 -1.33 -0.60", "O6 -0.729 -0.825 -2.326 -1.29 -0.71", "O7 1.368 -1.345 1.729 -1.35 -0.77", "O8 1.833 -1.409 -1.218 -1.35 -0.76", "Zr9 -2.444 0.242 -2.350 +2.62 -0.51", "Zr10 2.425 2.476 0.359 +2.65 -0.30", "Zr11 -0.350 -2.402 2.554 +2.64 -0.43", "O12 -2.056 1.795 2.266 -1.32 -0.21", "Zr13 1.943 0.250 3.005 +2.64 -0.37", "O14 -1.022 3.400 0.554 -1.33 -0.17", "O15 -1.483 -0.789 3.192 -1.32 -0.26", "Zr16 2.306 -2.761 0.339 +2.65 -0.29", "Zr17 -2.836 -2.829 0.364 +2.62 -0.54", "O18 -4.247 1.423 -1.376 -1.34 -0.75"]}, "primitive_cell_Å": ["5.1534 0.0000 -0.0098", "0.0000 5.2249 0.0000", "-0.8617 0.0000 5.2606"], "supercell_matrix": [[-1, -2, -1], [1, -2, 1], [-2, 1, 1]], "nearest_image_Å": 12.5}, "run_times": ["r²SCAN relaxation in VASP, with core levels and a triplet's single point (144 atoms): 7,377 s on 16 vCPUs (AMD EPYC).", "r²SCAN relaxation of the perfect cell in VASP, with core levels and Bader charges (144 atoms): 405 s on 16 vCPUs (AMD EPYC).", "r²SCAN single point in VASP, and its Bader charges in critic2, 2 runs (144 atoms): 216 to 312 s each on 16 vCPUs (AMD EPYC).", "r²SCAN single points without a core hole and with each, in VASP, from a semilocal warm-up, 3 runs (144 atoms): 577 to 623 s each on 16 vCPUs (AMD EPYC, Intel Xeon).", "HSE06 single point without a core hole, in VASP, from a semilocal warm-up, 2 runs (144 atoms): 974 to 1,351 s each on 16 vCPUs (AMD EPYC, Intel Xeon).", "HSE06 single point with a core hole, in VASP, from a semilocal warm-up, 5 runs (144 atoms): 816 to 1,379 s each on 16 vCPUs (AMD EPYC, Intel Xeon).", "PBEsol single points without a core hole and with each, in VASP, from a semilocal warm-up, 3 runs (144 atoms): 239 to 588 s each on 16 vCPUs (AMD EPYC).", "PBEsol single point without a core hole, in VASP, from a semilocal warm-up (144 atoms): 140 s on 16 vCPUs (AMD EPYC)."]}